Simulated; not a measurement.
{"formula": "Hf3MnFe8", "space_group": "R3m", "property": "orbital make-up of the electronic states", "method": {"name": "r²SCAN, with Löwdin's projections of the states", "program": "our DFT code", "known_error": "In our tests on 61 crystals, our DFT code and VASP agreed within 0.05 eV on a centre and 1 point on a share nine times in ten, but another choice of orbitals often changes a share by 10 to 60% of itself, and typically moves a centre by 0.1 eV, or by 0.3 for an early metal's d and 0.7 for a metal's p."}, "notes": ["Our DFT code projects the states on free atoms' orbitals, made orthogonal by Löwdin's method, and our own script averages over energy, so counts and shares are approximate.", "A shell's centre is the mean energy of the middle 80% of its filled states, over all its element's atoms, and its marks are the means around their 10% and 90% points. Its count includes its share of the bonds, so a formally empty shell has one too.", "Energies are from the Fermi level, and states are counted down to −12 eV, or −17 for Hf 5d. A shell may have gaps between its marks, so its centre is a mean and needn't be a level. Weight in a distant band can pull a mark far out, and the centre too.", "Densities of states are of both spins, and are converged to about 5%, except beside narrow peaks and in dips. Those at the Fermi level are averaged over about 0.1 eV, so beside a steep edge they take in its tail.", "The rest of the states lies in shells that aren't named, such as most elements' outer s, or in no orbital, as between the atoms. Most metals' empty p shells aren't projected on, so their neighbours' counts and shares take in part of that weight.", "These states are calculated without spin–orbit coupling, which would split Hf 5d.", "The remaining notes are on the crystal's structure and ground state.", "r²SCAN can give a metal moments that are too large, or that the real one lacks, and can choose the wrong order."], "structure": {"cell": {"a": 4.917, "c": 24.103}, "sites": [["Hf", "3a", 0, 0, 0], ["Hf", "3a", 0, 0, 0.1282], ["Hf", "3a", 0, 0, 0.5077], ["Mn", "3a", 0, 0, 0.629], ["Fe", "3a", 0, 0, 0.3156], ["Fe", "3a", 0, 0, 0.8157], ["Fe", "9b", 0.1673, 0.8327, 0.3985], ["Fe", "9b", 0.1672, 0.8328, 0.8996]], "relaxed_in": "r²SCAN", "starting_structure": "a calculated one, made by putting other elements into a structure from the Materials Project or the Crystallography Open Database and relaxing it with the learned potential PET-OMat"}, "values": {"filled_shells": {"Hf 5d": {"electrons_per_atom": 3.2, "centre_eV": -2.34, "lower_mark_eV": -4.6, "upper_mark_eV": -0.7}, "Mn 3d": {"electrons_per_atom": 5.6, "centre_eV": -2.22, "lower_mark_eV": -3.8, "upper_mark_eV": -0.8}, "Fe 3d": {"electrons_per_atom": 6.8, "centre_eV": -2.35, "lower_mark_eV": -4.2, "upper_mark_eV": -0.8}}, "states_at_the_fermi_level_per_eV_per_atom": 0.37, "mean_states_per_eV_per_atom_in_ranges_from_the_fermi_level": {"−1.5 to 0 eV": 1.34, "−0.3 to 0 eV": 0.25, "0 to 0.3 eV": 0.47, "0 to 1.5 eV": 0.73}, "shares_at_the_fermi_level_percent": {"Fe 3d": 54, "Hf 5d": 19, "Mn 3d": 3, "the rest": 24}, "states_at_the_fermi_level_per_eV_per_atom_of_its_element": {"Hf 5d": 0.28, "Mn 3d": 0.15, "Fe 3d": 0.29}}, "ground_state": {"method": "r²SCAN", "program": "our DFT code", "energy_above_hull_meV_per_atom": 0, "magnetic_order": "ferrimagnetic"}, "notes_on_the_results": {"notes": ["Within 1.5 eV of the Fermi level the density of states, per eV and atom and averaged over about 0.1 eV, is highest (2.10) at −1.10 eV. It stays above half of that from −2.38 to −0.48 eV, which reaches beyond those 1.5 eV. Within 1.5 eV of the Fermi level it is lowest (0.23) at −0.15 eV."]}, "run_times": {"this_property": ["Our DFT code, r²SCAN single point with density of states (12 atoms, 9×9×9 k-mesh, 16×16×16 k-mesh for the density of states, spin-polarised): 10 min on 16 vCPUs (Intel Xeon)."]}}